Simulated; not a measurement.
{"formula": "Na4Pu3MoN8", "space_group": "Cm", "property": "orbital make-up of the electronic states", "method": {"name": "r²SCAN, with Löwdin's projections of the states", "program": "our DFT code", "known_error": "In our tests on 61 crystals, our DFT code and VASP agreed within 0.05 eV on a centre and 1 point on a share nine times in ten, but another choice of orbitals often changes a share by 10 to 60% of itself, and typically moves a centre by 0.1 eV, or by 0.3 for an early metal's d and 0.7 for a metal's p."}, "notes": ["Our DFT code projects the states on free atoms' orbitals, made orthogonal by Löwdin's method, and our own script averages over energy, so counts and shares are approximate.", "A shell's centre is the mean energy of the middle 80% of its filled states, over all its element's atoms, and its marks are the means around their 10% and 90% points. Its count includes its share of the bonds, so a formally empty shell has one too.", "What a shell has below the lowest energy that is counted, as in the 2s bands of N, O and F, is left out, so its count can be short.", "Energies are from the valence-band top, and states are counted down to −12 eV. A shell may have gaps between its marks, so its centre is a mean and needn't be a level. Weight in a distant band can pull a mark far out, and the centre too.", "In reality the 5f states of Pu are much changed by spin–orbit coupling and by correlation, which are left out, so their figures are only a rough guide.", "The shares of the highest filled and the lowest empty state are means over any states that are degenerate with them. Those within 0.3 eV can differ, since a flatter band nearby can outweigh that state.", "The rest of the states lies in shells that aren't named, such as most elements' outer s, or in no orbital, as between the atoms. Most metals' empty p shells aren't projected on, so their neighbours' counts and shares take in part of that weight.", "The d shell of Pu is wide enough to take in part of the neighbours' states, so its weight in the filled states can be too high.", "The remaining notes are on the crystal's structure and ground state.", "A partly filled 5f shell has several states in r²SCAN, and a calculation can end in one that is up to 0.1 eV per atom above the lowest, with another gap and another ranking of the magnetic orders. In our tests, r²SCAN's volumes for metals with moments on plutonium ran from 6% too small to 10% too large. An order of the 5f electrons can distort a crystal far more here than it really does: in our tests it strained a cubic one by 3.5%.", "The ground state's moments on plutonium are the spins alone, without the orbital moments that spin–orbit coupling brings. The real moments on plutonium, and their order, may be quite different, and in many such metals they vanish.", "r²SCAN puts the filled 5f levels of plutonium too high and the empty ones too low, so the real gap may be much wider than r²SCAN's.", "r²SCAN can choose the wrong magnetic order, or give one to a crystal that really has none."], "caution": "The crystal's structure or ground state is in some doubt; see the notes after the results.", "structure": {"cell": {"a": 11.987, "b": 6.614, "c": 6.811, "beta": 123.98}, "sites": [["Na", "2a", 0, 0, 0], ["Na", "2a", 0.4962, 0, 0.0035], ["Na", "4b", 0.2484, 0.2607, 0.0111], ["Pu", "2a", 0.4983, 0, 0.5034], ["Pu", "4b", 0.2494, 0.2522, 0.4984], ["Mo", "2a", 0.026, 0, 0.5281], ["N", "2a", 0.2102, 0, 0.711], ["N", "2a", 0.2648, 0, 0.3051], ["N", "2a", 0.7363, 0, 0.6915], ["N", "2a", 0.739, 0, 0.2886], ["N", "4b", 0.0129, 0.2261, 0.3208], ["N", "4b", 0.4807, 0.2608, 0.6877]], "relaxed_in": "r²SCAN", "starting_structure": "a calculated one from the Alexandria database"}, "values": {"filled_shells": {"Pu 6d": {"electrons_per_atom": 1.7, "centre_eV": -3.5, "lower_mark_eV": -4.9, "upper_mark_eV": -1.7}, "Pu 5f": {"electrons_per_atom": 5.0, "centre_eV": -1.49, "lower_mark_eV": -3.1, "upper_mark_eV": -0.5}, "Mo 4d": {"electrons_per_atom": 3.8, "centre_eV": -4.31, "lower_mark_eV": -5.1, "upper_mark_eV": -1.8}, "N 2p": {"electrons_per_atom": 3.9, "centre_eV": -2.94, "lower_mark_eV": -4.7, "upper_mark_eV": -1.4}}, "shares_within_0.3_eV_of_the_valence_band_top_percent": {"Pu 5f": 64, "N 2p": 23, "Mo 4d": 5, "Pu 6d": 4, "the rest": 5}, "shares_within_0.3_eV_of_the_conduction_band_bottom_percent": {"Pu 5f": 62, "N 2p": 22, "Mo 4d": 7, "Pu 6d": 5, "the rest": 5}, "shares_of_the_highest_filled_state_percent": {"N 2p": 45, "Pu 5f": 34, "Mo 4d": 9, "Pu 6d": 7, "the rest": 5}, "shares_of_the_lowest_empty_state_percent": {"Pu 5f": 62, "N 2p": 21, "Mo 4d": 7, "Pu 6d": 4, "the rest": 5}, "other_spins_edge_below_the_valence_band_top_eV": 0.71, "other_spins_edge_above_the_conduction_band_bottom_eV": 0.9, "top_and_bottom_have_opposite_spins": false}, "ground_state": {"method": "r²SCAN", "program": "our DFT code", "energy_above_hull_meV_per_atom": 55, "magnetic_order": "ferromagnetic", "kind_of_order_is_decided_in_this_method": false}, "notes_on_the_results": {"notes": ["The remaining notes are on the crystal's structure and ground state.", "The crystal's relaxation began in space group R-3m with 16 atoms in the primitive cell, and didn't keep that symmetry.", "The magnetic order is undecided, since an order that lay near or below parallel spins in rougher runs has no final run on this structure."]}, "run_times": {"this_property": ["Our DFT code, r²SCAN single point with density of states (32 atoms, 6×6×6 k-mesh, 10×10×10 k-mesh for the density of states, spin-polarised): 39 min on 16 vCPUs (Intel Xeon)."]}}